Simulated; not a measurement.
{"formula": "Cu3TiS4", "space_group": "P-43m", "property": "orbital make-up of the electronic states", "method": {"name": "r²SCAN, with Löwdin's projections of the states", "program": "our DFT code", "known_error": "In our tests on 61 crystals, our DFT code and VASP agreed within 0.05 eV on a centre and 1 point on a share nine times in ten, but another choice of orbitals often changes a share by 10 to 60% of itself, and typically moves a centre by 0.1 eV, or by 0.3 for an early metal's d and 0.7 for a metal's p."}, "notes": ["Our DFT code projects the states on free atoms' orbitals, made orthogonal by Löwdin's method, and our own script averages over energy, so counts and shares are approximate.", "A shell's centre is the mean energy of the middle 80% of its filled states, over all its element's atoms, and its marks are the means around their 10% and 90% points. Its count includes its share of the bonds, so a formally empty shell has one too.", "Energies are from the Fermi level, and states are counted down to −12 eV, or −17 for Ti 3d and S 3p. A shell may have gaps between its marks, so its centre is a mean and needn't be a level. Weight in a distant band can pull a mark far out, and the centre too.", "Densities of states are of both spins, and are converged to about 5%, except beside narrow peaks and in dips. Those at the Fermi level are averaged over about 0.1 eV, so beside a steep edge they take in its tail.", "The rest of the states lies in shells that aren't named, such as most elements' outer s, or in no orbital, as between the atoms. Most metals' empty p shells aren't projected on, so their neighbours' counts and shares take in part of that weight."], "caution": "The crystal's structure or ground state is in some doubt; see the notes after the results.", "structure": {"cell": {"a": 5.279}, "sites": [["Cu", "3c", 0, 0.5, 0.5], ["Ti", "1a", 0, 0, 0], ["S", "4e", 0.2505, 0.2505, 0.2505]], "relaxed_in": "r²SCAN", "starting_structure": "a calculated one from the Alexandria database"}, "values": {"filled_shells": {"Cu 3d": {"electrons_per_atom": 9.6, "centre_eV": -2.13, "lower_mark_eV": -3.9, "upper_mark_eV": -0.7}, "Ti 3d": {"electrons_per_atom": 2.6, "centre_eV": -2.48, "lower_mark_eV": null, "upper_mark_eV": -0.4}, "S 3p": {"electrons_per_atom": 4.8, "centre_eV": -3.53, "lower_mark_eV": -5.1, "upper_mark_eV": -0.6}}, "states_at_the_fermi_level_per_eV_per_atom": 0.87, "mean_states_per_eV_per_atom_in_ranges_from_the_fermi_level": {"−1.5 to 0 eV": 1.13, "−0.3 to 0 eV": 1.1, "0 to 0.3 eV": 0.42, "0 to 1.5 eV": 0.11}, "shares_at_the_fermi_level_percent": {"S 3p": 46, "Cu 3d": 43, "Ti 3d": 7, "the rest": 3}, "states_at_the_fermi_level_per_eV_per_atom_of_its_element": {"Cu 3d": 1.01, "Ti 3d": 0.52, "S 3p": 0.81}}, "ground_state": {"method": "r²SCAN", "program": "our DFT code", "energy_above_hull_meV_per_atom": 31, "magnetic_order": "ferromagnetic", "kind_of_order_is_decided_in_this_method": false}, "notes_on_the_results": {"notes": ["Part of Ti 3d lies far down, among the s bands, which pull its lower mark down to −7.0 eV, so that isn't given as a value.", "Within 1.5 eV of the Fermi level the density of states, per eV and atom and averaged over about 0.1 eV, is highest (1.52) at −1.20 eV. It stays above half of that from −2.38 to +0.03 eV, which reaches beyond those 1.5 eV. Unaveraged, it is under 0.002, as in a gap or a very light band, from about +0.33 to +1.18 eV.", "The remaining notes are on the crystal's structure and ground state.", "Another structure of this formula, one from Alexandria in space group P-43m too but with its atoms arranged differently, lies 11 meV per atom below the crystal.", "The magnetic order is undecided, since the lowest states are too close to rank with confidence. DFT often gives a metal weak moments that the real one lacks, so this one's may not be real."]}, "run_times": {"this_property": ["Our DFT code, r²SCAN single point with density of states (8 atoms, 7×7×7 k-mesh, 13×13×13 k-mesh for the density of states, spin-polarised): 36 s on 16 vCPUs (Intel Xeon)."]}}